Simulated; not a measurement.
{"formula": "Sr2CuAu6Si", "space_group": "R-3m", "property": "plasma frequency and Fermi velocity", "method": {"name": "r²SCAN", "program": "The DFT code and BoltzTraP2 26.3.1", "known_error": "In our tests on 28 metals, its plasma frequencies missed the measured ones by 13% in the median and were mostly too high, most of all in the magnets Fe and FeSn, at 1.7 and 2.6 times the measured."}, "notes": ["BoltzTraP2 interpolated the bands from 1909 irreducible k-points. The sums over the Fermi surface are at 300 K, without spin–orbit coupling. The plasma frequency is Drude's, unscreened. All electrons are taken to have one mean free path λ, which isn't calculated. Correlations that make electrons heavier are left out."], "values": {"plasma_frequency_eV": 4.8, "rms_fermi_velocity_1e5_m_per_s": 7.51, "resistivity_times_mean_free_path_1e-16_ohm_m2": 16.7, "lowest_plasma_frequency_eV": 3.71, "highest_plasma_frequency_eV": 5.26, "resistivity_times_mean_free_path_along_best_axis_1e-16_ohm_m2": 14.3, "resistivity_times_mean_free_path_along_worst_axis_1e-16_ohm_m2": 25.4}, "structure": {"cell": {"a": 6.645, "c": 17.59}, "sites": [["Sr", "6c", 0, 0, 0.2818], ["Cu", "3a", 0, 0, 0], ["Au", "18h", 0.1435, 0.8565, 0.1077], ["Si", "3b", 0, 0, 0.5]], "relaxed_in": "r²SCAN", "starting_structure": "a calculated one from the Alexandria database"}, "ground_state": {"method": "r²SCAN", "program": "dft", "energy_above_hull_meV_per_atom": 72, "magnetic_order": "none"}, "notes_on_the_results": {"notes": ["The plasma frequency is 5.26 eV in the ab plane and 3.71 along c, with a root mean square of 4.80. On their own k-mesh, these sums have 0.35 states per eV and atom at the Fermi level.", "The resistivity times λ is 14.3 × 10⁻¹⁶ Ω m² in the ab plane and 25.4 along c, with a harmonic mean of 16.7.", "The remaining notes are on the crystal's structure and ground state.", "The crystal's relaxation began in space group C2/m with 10 atoms in the primitive cell, and ended within 0.03 Å of the higher symmetry of space group R-3m."]}, "run_times": {"this_property": ["r²SCAN single point with band energies, 8 runs (10 atoms, 192 k-points): from 9 s (bands at 95 k-points) to 57 s (bands at 687 k-points) on 16 vCPUs, summing to 4.4 min.", "BoltzTraP2, band interpolation and Boltzmann transport, 4 runs (10 atoms, 5 bands): from 8 s (95 irreducible k-points) to 30 s (1,909 irreducible k-points) on 4 vCPUs, summing to 60 s.", "Together these used 74 vCPU-minutes."]}}